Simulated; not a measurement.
{"formula": "RbB3O5", "space_group": "P2_12_12_1", "property": "orbital make-up of the electronic states", "method": {"name": "r²SCAN, with Löwdin's projections of the states", "program": "our DFT code", "known_error": "In our tests on 61 crystals, our DFT code and VASP agreed within 0.05 eV on a centre and 1 point on a share nine times in ten, but another choice of orbitals often changes a share by 10 to 60% of itself, and typically moves a centre by 0.1 eV, or by 0.3 for an early metal's d and 0.7 for a metal's p."}, "notes": ["Our DFT code projects the states on free atoms' orbitals, made orthogonal by Löwdin's method, and our own script averages over energy, so counts and shares are approximate.", "A shell's centre is the mean energy of the middle 80% of its filled states, over all its element's atoms, and its marks are the means around their 10% and 90% points. Its count includes its share of the bonds, so a formally empty shell has one too.", "What a shell has below the lowest energy that is counted, as in the 2s bands of N, O and F, is left out, so its count can be short.", "Energies are from the valence-band top, and states are counted down to −12 eV, or −17 for Rb 4p. A shell may have gaps between its marks, so its centre is a mean and needn't be a level. Weight in a distant band can pull a mark far out, and the centre too.", "The shares of the highest filled and the lowest empty state are means over any states that are degenerate with them. Those within 0.3 eV can differ, since a flatter band nearby can outweigh that state.", "These states are calculated without spin–orbit coupling, which would split Rb 4p.", "The remaining notes are on the crystal's structure and ground state.", "The gap in r²SCAN is typically 20 to 30% too narrow, by our tests."], "caution": "Some of these results are doubtful; see the notes after them.", "values": {"filled_shells": {"Rb 4p": {"electrons_per_atom": 6.0, "centre_eV": -8.4, "lower_mark_eV": -8.6, "upper_mark_eV": -8.0}, "B 2p": {"electrons_per_atom": 1.1, "centre_eV": -4.74, "lower_mark_eV": -7.3, "upper_mark_eV": -1.9}, "O 2p": {"electrons_per_atom": 4.9, "centre_eV": -2.7, "lower_mark_eV": -7.0, "upper_mark_eV": -0.3}}, "shares_within_0.3_eV_of_the_valence_band_top_percent": {"O 2p": 96, "B 2p": 2, "the rest": 2}, "shares_within_0.3_eV_of_the_conduction_band_bottom_percent": {"O 2p": 2, "B 2p": 1, "the rest": 97}, "shares_of_the_highest_filled_state_percent": {"O 2p": 97, "B 2p": 1, "the rest": 2}, "shares_of_the_lowest_empty_state_percent": {"O 2p": 1, "the rest": 99}}, "structure": {"cell": {"a": 5.387, "b": 8.212, "c": 10.167}, "sites": [["Rb", "4a", 0.005, 0.2047, 0.133], ["B", "4a", 0.0396, 0.9421, 0.8144], ["B", "4a", 0.0943, 0.1554, 0.6486], ["B", "4a", 0.2037, 0.6139, 0.0361], ["O", "4a", 0.0579, 0.5523, 0.9394], ["O", "4a", 0.0619, 0.7811, 0.79], ["O", "4a", 0.1408, 0.4993, 0.5989], ["O", "4a", 0.1975, 0.771, 0.0775], ["O", "4a", 0.1946, 0.0491, 0.752]], "relaxed_in": "r²SCAN", "starting_structure": "a calculated one from the Materials Project"}, "ground_state": {"method": "r²SCAN", "program": "our DFT code", "energy_above_hull_meV_per_atom": 0, "magnetic_order": "none"}, "notes_on_the_results": {"notes": ["The highest energy at which Rb 4p holds most of the states is −8.16 eV, with no empty range between that and the next filled states.", "The rest of the states lies in shells that aren't named, such as most elements' outer s, or in no orbital, as between the atoms. At the conduction-band bottom it is so large that the named shells are a poor description. Most metals' empty p shells aren't projected on, so their neighbours' counts and shares take in part of that weight."]}, "run_times": {"this_property": ["Our DFT code, r²SCAN single point with density of states (36 atoms, 45 k-points, 462-point k-mesh for the density of states): 64 s on 16 vCPUs (AMD EPYC)."]}}